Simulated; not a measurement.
{"formula": "MnAlO(PO4)", "space_group": "P2_1/c", "property": "orbital make-up of the electronic states", "method": {"name": "r²SCAN+U (U = 1.7 eV on Mn), with Löwdin's projections of the states", "program": "our DFT code", "known_error": "In our tests on eleven compounds of Cr to Ni, VASP's U, which acts on other orbitals than our DFT code's, gave the d states 1 to 9 points more of the valence edge, in one made the lowest empty state another band's, and moved the d states' centre up by up to 0.4 eV and the anion's p down by up to 0.6 in the five where those were compared, while another choice of orbitals often changes a share by 10 to 60% of itself."}, "notes": ["Our DFT code projects the states on free atoms' orbitals, made orthogonal by Löwdin's method, and our own script averages over energy, so counts and shares are approximate.", "A shell's centre is the mean energy of the middle 80% of its filled states, over all its element's atoms, and its marks are the means around their 10% and 90% points. Its count includes its share of the bonds, so a formally empty shell has one too.", "What a shell has below the lowest energy that is counted, as in the 2s bands of N, O and F, is left out, so its count can be short.", "Energies are from the valence-band top, and states are counted down to −12 eV. A shell may have gaps between its marks, so its centre is a mean and needn't be a level. Weight in a distant band can pull a mark far out, and the centre too.", "The U lowers the filled states of the shell that it acts on and raises the empty ones, so these figures depend on its size.", "The shares of the highest filled and the lowest empty state are means over any states that are degenerate with them. Those within 0.3 eV can differ, since a flatter band nearby can outweigh that state.", "The remaining notes are on the crystal's structure and ground state.", "In our tests on oxides of divalent Mn or Ni, the gap in r²SCAN with a U was mostly too narrow, by up to 1.8 eV.", "r²SCAN+U can choose the wrong magnetic order, or give one to a crystal that really has none."], "caution": "Some of these results are doubtful; see the notes after them.", "values": {"filled_shells": {"Mn 3d": {"electrons_per_atom": 5.2, "centre_eV": -2.34, "lower_mark_eV": -4.9, "upper_mark_eV": -0.6}, "Al 3p": {"electrons_per_atom": 0.7, "centre_eV": -5.26, "lower_mark_eV": -8.5, "upper_mark_eV": -2.8}, "P 3p": {"electrons_per_atom": 1.0, "centre_eV": -6.7, "lower_mark_eV": -8.0, "upper_mark_eV": -4.0}, "O 2p": {"electrons_per_atom": 5.2, "centre_eV": -4.2, "lower_mark_eV": -7.7, "upper_mark_eV": -1.9}}, "shares_within_0.3_eV_of_the_valence_band_top_percent": {"Mn 3d": 54, "O 2p": 42, "P 3p": 1, "the rest": 3}, "shares_within_0.3_eV_of_the_conduction_band_bottom_percent": {"Mn 3d": 6, "Al 3p": 4, "O 2p": 2, "the rest": 88}, "shares_of_the_highest_filled_state_percent": {"Mn 3d": 53, "O 2p": 43, "P 3p": 1, "the rest": 3}, "shares_of_the_lowest_empty_state_percent": {"Mn 3d": 4, "Al 3p": 1, "O 2p": 1, "the rest": 94}}, "structure": {"cell": {"a": 7.203, "b": 10.587, "c": 5.548, "beta": 97.37}, "sites": [["Mn", "4e", 0.0172, 0.1446, 0.1201], ["Al", "4e", 0.3586, 0.1739, 0.5715], ["P", "4e", 0.2256, 0.5955, 0.9237], ["O", "4e", 0.092, 0.6801, 0.0472], ["O", "4e", 0.1247, 0.5448, 0.6819], ["O", "4e", 0.2689, 0.2319, 0.2857], ["O", "4e", 0.2852, 0.0157, 0.5945], ["O", "4e", 0.3968, 0.6729, 0.8767]], "relaxed_in": "r²SCAN+U (U = 1.7 eV on Mn)", "starting_structure": "a guess, made by putting other elements into another crystal's structure, and relaxing or resizing it with learned potentials"}, "ground_state": {"method": "r²SCAN+U", "program": "our DFT code", "energy_above_hull_meV_per_atom": 0, "magnetic_order": "antiferromagnetic"}, "notes_on_the_results": {"notes": ["The rest of the states lies in shells that aren't named, such as most elements' outer s, or in no orbital, as between the atoms. At the conduction-band bottom it is so large that the named shells are a poor description. Most metals' empty p shells aren't projected on, so their neighbours' counts and shares take in part of that weight."]}, "run_times": {"this_property": ["Our DFT code, r²SCAN+U single point with density of states (32 atoms, 60 k-points, 480-point k-mesh for the density of states, spin-polarised): 3.1 min on 16 vCPUs (AMD EPYC)."]}}